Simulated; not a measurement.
{"material": "amorphous Al₇₉Si₂₁ oxynitride with 16% N", "family": "amorphous high-κ oxides", "design": {"base": "Al", "second": "Si", "second_percent": 21, "third": null, "third_percent": 0, "fourth": null, "fourth_percent": 0, "nitrogen": 16}, "nominal_atomic_percent": {"Al": 31.78, "N": 9.56, "O": 50.21, "Si": 8.45}, "method": "One cell of this glass, which learned potentials quenched from the melt and DFT then relaxed. One cell's values scatter about the glass's. Springs kept the hot anions from pairing. So fast a quench leaves more disorder than a real glass has, and the composition may really crystallise or unmix. VASP then calculated the cells in r²SCAN+rVV10 at one k-point, without spin. A cell counts as relaxed if no force is over 0.15 eV/Å. A learned potential proposes how the ions follow a strain or a field, and directions in which it slides are pinned. That can leave one cell's modulus a fifth too high. The moduli are Voigt's averages, an upper bound. Neighbours are counted within 1.32 times the cation's usual distance to its three nearest anions, and their means are over the cations. The mean bond length averages each kind of bond's median. The formation energy is from the elements' crystals and molecules, whose runs had their own cutoff and k-meshes, with no correction. The electrons' responses are plain r²SCAN's. The spectrum is of independent electrons on a finer mesh, with the empty bands raised by HSE06's shift. Tauc's line is fitted where α is 30,000 to 200,000 per cm, and no gap is given where it ends well below the cells' lowest transitions. The index is at 633 nm, from ε∞ in a finite field, with that spectrum's dispersion.", "check_against_measurements": {"summary": "Against measurements on dense films and bulk glasses of oxides and oxynitrides, this method's mean error, and its root-mean-square error in a change, were: density 1% low and 5% (45 cases); Young's modulus 18% low and 21% (29 cases); index 1% high and 3% (34 cases); dielectric constant κ 3% low and 37% (76 cases); Tauc gap 13% low and 23% (31 cases, and 1 with no value). Over amorphous materials of all sorts, they were 1% high and 2% for 50 bond lengths, and 1% high and 13% for 53 coordination numbers. No formation energy or thermal conductivity was compared.", "properties": {"density": {"bar": "met", "least_change_taken_as_resolved": "12%"}, "Young's modulus": {"bar": "missed, with an error in a change of 21% (23% among films), against a bar of 11% and 64% for predicting no change", "least_change_taken_as_resolved": "26%"}, "refractive index": {"bar": "missed, with an error in a change of 4.1% among films, against a bar of 3.5% and 19% for predicting no change", "least_change_taken_as_resolved": "7%"}, "dielectric constant κ": {"bar": "missed, with an error in a change of 37% (45% among films), against a bar of 15% and 90% for predicting no change", "least_change_taken_as_resolved": "57%"}, "Tauc gap": {"bar": "missed, with an error in a change of 23%, against a bar of 9% and 39% for predicting no change", "least_change_taken_as_resolved": "26%"}, "mean bond length": {"bar": "missed, with an error in a change of 2.7% among films, against a bar of 2% and 22% for predicting no change", "least_change_taken_as_resolved": "4%"}, "mean coordination number": {"bar": "missed, with an error in a change of 13% (15% among films), against a bar of 10% and 69% for predicting no change", "least_change_taken_as_resolved": "17%"}}}, "atoms_in_the_cell": {"Al": 31, "N": 9, "O": 49, "Si": 8}, "density_g_per_cm3": 2.966, "youngs_modulus_gpa": 153.169, "mean_coordination": 4.308, "mean_bond_length_angstrom": 1.778, "formation_energy_ev_per_atom": -2.822, "bulk_modulus_gpa": 115.398, "shear_modulus_gpa": 59.889, "failures": [], "structure_from_the_learned_potential": {"cubic_cell_side_angstrom": 10.336, "positions_angstrom": {"Al": [[5.65, 4.831, 9.353], [4.852, 5.167, 5.865], [4.58, 5.716, 1.793], [9.934, 8.397, 0.567], [7.805, 4.039, 4.509], [7.699, 2.436, 9.345], [6.481, 0.172, 7.53], [6.398, 7.111, 7.014], [9.248, 7.703, 8.461], [1.049, 3.102, 2.622], [10.318, 4.469, 10.31], [6.548, 0.847, 1.692], [4.831, 8.731, 1.616], [4.703, 1.888, 8.758], [2.7, 7.298, 10.084], [5.493, 3.288, 3.329], [9.42, 0.012, 8.212], [1.64, 9.019, 7.52], [8.435, 3.249, 1.466], [1.087, 0.817, 5.882], [1.465, 6.182, 2.006], [1.788, 3.474, 5.996], [4.599, 9.039, 8.98], [5.973, 0.326, 4.422], [8.95, 1.44, 3.785], [8.975, 2.456, 6.746], [7.9, 9.032, 2.548], [8.062, 8.919, 5.652], [8.309, 6.83, 4.036], [2.917, 9.153, 4.414], [7.68, 6.192, 0.757]], "N": [[1.168, 5.216, 6.312], [0.037, 0.496, 4.416], [6.804, 7.493, 5.162], [7.436, 0.422, 3.258], [9.137, 8.451, 4.278], [8.108, 1.251, 7.994], [9.083, 5.301, 4.565], [10.018, 5.662, 8.806], [4.708, 9.307, 4.163]], "O": [[8.343, 2.462, 5.103], [7.231, 3.441, 2.865], [1.359, 3.634, 9.565], [0.999, 4.532, 1.56], [4.311, 4.391, 2.817], [3.538, 2.014, 10.305], [5.072, 1.416, 6.987], [1.619, 8.918, 3.319], [3.735, 3.81, 5.849], [6.024, 3.053, 9.054], [2.251, 9.494, 5.942], [8.57, 9.024, 7.352], [2.843, 8.859, 8.766], [5.41, 0.286, 9.111], [6.124, 4.4, 4.903], [5.463, 5.666, 7.507], [1.075, 6.353, 3.679], [4.458, 7.979, 0.028], [7.425, 5.211, 9.366], [0.643, 0.138, 7.465], [5.104, 1.92, 4.562], [4.281, 6.715, 5.203], [8.526, 7.529, 10.203], [3.056, 6.422, 1.331], [8.875, 4.986, 1.224], [8.078, 6.653, 7.446], [7.783, 7.218, 2.367], [2.33, 6.255, 8.702], [9.162, 3.146, 10.009], [3.711, 10.104, 1.463], [6.927, 10.261, 5.832], [1.146, 3.786, 4.271], [9.695, 2.474, 2.499], [7.456, 1.863, 0.68], [0.383, 2.43, 6.505], [2.622, 1.738, 5.635], [5.089, 1.82, 2.07], [5.951, 5.666, 0.711], [2.337, 1.967, 2.306], [1.0, 7.389, 0.698], [3.309, 2.793, 8.072], [9.65, 9.377, 2.004], [3.978, 4.56, 9.913], [10.023, 9.266, 9.425], [8.297, 3.946, 7.278], [5.795, 8.628, 7.719], [0.526, 7.638, 7.455], [6.457, 9.42, 1.387], [5.095, 7.267, 2.726]], "Si": [[4.157, 2.208, 5.887], [2.898, 3.444, 9.504], [8.505, 5.228, 8.175], [1.032, 6.052, 7.771], [0.445, 5.286, 4.724], [0.08, 9.365, 3.592], [3.579, 1.372, 1.509], [5.272, 7.678, 4.345]]}}, "structure_relaxed_by_dft": {"cubic_cell_side_angstrom": 10.334, "positions_angstrom": {"Al": [[5.653, 4.835, 9.349], [4.841, 5.163, 5.871], [4.585, 5.727, 1.804], [9.938, 8.399, 0.572], [7.795, 4.032, 4.521], [7.696, 2.439, 9.349], [6.502, 0.166, 7.532], [6.396, 7.109, 7.006], [9.249, 7.702, 8.465], [1.04, 3.095, 2.62], [10.314, 4.466, 10.307], [6.539, 0.846, 1.693], [4.838, 8.716, 1.572], [4.713, 1.876, 8.762], [2.704, 7.295, 10.071], [5.486, 3.287, 3.339], [9.422, 0.019, 8.229], [1.63, 9.025, 7.513], [8.424, 3.254, 1.469], [1.083, 0.82, 5.878], [1.473, 6.177, 1.995], [1.782, 3.474, 5.977], [4.594, 9.035, 8.952], [5.981, 0.336, 4.438], [8.945, 1.437, 3.783], [8.971, 2.457, 6.744], [7.893, 9.028, 2.545], [8.077, 8.919, 5.659], [8.306, 6.826, 4.034], [2.918, 9.177, 4.407], [7.678, 6.199, 0.759]], "N": [[1.167, 5.215, 6.301], [0.039, 0.496, 4.409], [6.809, 7.493, 5.159], [7.435, 0.421, 3.258], [9.151, 8.436, 4.288], [8.106, 1.257, 7.993], [9.075, 5.294, 4.562], [10.015, 5.666, 8.801], [4.712, 9.32, 4.221]], "O": [[8.336, 2.454, 5.103], [7.224, 3.439, 2.872], [1.358, 3.635, 9.557], [1.001, 4.526, 1.555], [4.312, 4.397, 2.821], [3.543, 2.006, 10.306], [5.074, 1.402, 6.991], [1.628, 8.916, 3.305], [3.723, 3.81, 5.858], [6.027, 3.054, 9.045], [2.229, 9.496, 5.931], [8.566, 9.029, 7.367], [2.836, 8.861, 8.756], [5.421, 0.278, 9.113], [6.115, 4.397, 4.91], [5.468, 5.659, 7.508], [1.07, 6.353, 3.665], [4.463, 7.968, 10.332], [7.426, 5.209, 9.368], [0.637, 0.149, 7.463], [5.108, 1.929, 4.572], [4.283, 6.711, 5.212], [8.522, 7.537, 10.202], [3.063, 6.417, 1.317], [8.872, 4.988, 1.217], [8.074, 6.656, 7.444], [7.774, 7.216, 2.367], [2.333, 6.253, 8.689], [9.162, 3.138, 10.015], [3.713, 10.085, 1.47], [6.946, 10.263, 5.835], [1.145, 3.788, 4.261], [9.686, 2.47, 2.495], [7.437, 1.873, 0.683], [0.38, 2.436, 6.497], [2.617, 1.736, 5.623], [5.08, 1.817, 2.082], [5.947, 5.681, 0.712], [2.325, 1.955, 2.306], [1.003, 7.379, 0.69], [3.307, 2.754, 8.068], [9.643, 9.368, 2.01], [3.982, 4.548, 9.892], [10.035, 9.265, 9.428], [8.296, 3.951, 7.267], [5.791, 8.629, 7.698], [0.521, 7.639, 7.45], [6.457, 9.416, 1.378], [5.068, 7.292, 2.73]], "Si": [[4.151, 2.205, 5.9], [2.897, 3.431, 9.495], [8.503, 5.23, 8.171], [1.031, 6.049, 7.763], [0.438, 5.29, 4.718], [0.086, 9.355, 3.596], [3.574, 1.362, 1.513], [5.269, 7.691, 4.36]]}}, "run_times": ["melt and quench on the learned potential PET-MAD-S 1.6 (with VASP's single points, to correct its pressure), 6 runs (97 to 102 atoms): 3,759 to 4,085 s each on 4 vCPUs (AMD EPYC, Intel Xeon).", "r²SCAN+rVV10 relaxation in VASP, 6 runs (97 to 102 atoms): 214 to 368 s each on 16 vCPUs (AMD EPYC, Intel Xeon).", "r²SCAN response to a field in VASP, 4 runs (97 to 102 atoms): 371 to 1,030 s each on 16 vCPUs (AMD EPYC, Intel Xeon).", "r²SCAN+rVV10 force constants in VASP, 4 runs (97 to 102 atoms): 340 to 580 s each on 16 vCPUs (AMD EPYC, Intel Xeon).", "r²SCAN+rVV10 elastic constants in VASP, 6 runs (97 to 102 atoms): 626 to 794 s each on 16 vCPUs (AMD EPYC, Intel Xeon).", "HSE06 levels in VASP, 4 runs (97 to 102 atoms): 70 to 132 s each on 16 vCPUs (AMD EPYC, Intel Xeon).", "r²SCAN optical spectrum in VASP, 4 runs (97 to 102 atoms): 343 to 543 s each on 16 vCPUs (AMD EPYC, Intel Xeon)."]}